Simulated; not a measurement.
{"material": "amorphous Hf₈₃Zr₁₇ oxide", "family": "amorphous high-κ oxides", "design": {"base": "Hf", "second": "Zr", "second_percent": 17, "third": null, "third_percent": 0, "fourth": null, "fourth_percent": 0, "nitrogen": 0}, "nominal_atomic_percent": {"Hf": 27.67, "O": 66.67, "Zr": 5.67}, "method": "One cell of this glass, which learned potentials quenched from the melt and DFT then relaxed. One cell's values scatter about the glass's. Springs kept the hot anions from pairing. So fast a quench leaves more disorder than a real glass has, and the composition may really crystallise or unmix. VASP then calculated the cells in r²SCAN+rVV10 at one k-point, without spin. A cell counts as relaxed if no force is over 0.15 eV/Å. A learned potential proposes how the ions follow a strain or a field, and directions in which it slides are pinned. That can leave one cell's modulus a fifth too high. The moduli are Voigt's averages, an upper bound. Neighbours are counted within 1.32 times the cation's usual distance to its three nearest anions, and their means are over the cations. The mean bond length averages each kind of bond's median. The formation energy is from the elements' crystals and molecules, whose runs had their own cutoff and k-meshes, with no correction. The electrons' responses are plain r²SCAN's. The spectrum is of independent electrons on a finer mesh, with the empty bands raised by HSE06's shift. Tauc's line is fitted where α is 30,000 to 200,000 per cm, and no gap is given where it ends well below the cells' lowest transitions. The index is at 633 nm, from ε∞ in a finite field, with that spectrum's dispersion.", "check_against_measurements": {"summary": "Against measurements on dense films and bulk glasses of oxides and oxynitrides, this method's mean error, and its root-mean-square error in a change, were: density 1% low and 5% (45 cases); Young's modulus 18% low and 21% (29 cases); index 1% high and 3% (34 cases); dielectric constant κ 3% low and 37% (76 cases); Tauc gap 13% low and 23% (31 cases, and 1 with no value). Over amorphous materials of all sorts, they were 1% high and 2% for 50 bond lengths, and 1% high and 13% for 53 coordination numbers. No formation energy or thermal conductivity was compared.", "properties": {"density": {"bar": "met", "least_change_taken_as_resolved": "12%"}, "Young's modulus": {"bar": "missed, with an error in a change of 21% (23% among films), against a bar of 11% and 64% for predicting no change", "least_change_taken_as_resolved": "26%"}, "refractive index": {"bar": "missed, with an error in a change of 4.1% among films, against a bar of 3.5% and 19% for predicting no change", "least_change_taken_as_resolved": "7%"}, "dielectric constant κ": {"bar": "missed, with an error in a change of 37% (45% among films), against a bar of 15% and 90% for predicting no change", "least_change_taken_as_resolved": "57%"}, "Tauc gap": {"bar": "missed, with an error in a change of 23%, against a bar of 9% and 39% for predicting no change", "least_change_taken_as_resolved": "26%"}, "mean bond length": {"bar": "missed, with an error in a change of 2.7% among films, against a bar of 2% and 22% for predicting no change", "least_change_taken_as_resolved": "4%"}, "mean coordination number": {"bar": "missed, with an error in a change of 13% (15% among films), against a bar of 10% and 69% for predicting no change", "least_change_taken_as_resolved": "17%"}}}, "atoms_in_the_cell": {"Hf": 28, "O": 68, "Zr": 6}, "density_g_per_cm3": 8.586, "youngs_modulus_gpa": 154.633, "mean_coordination": 6.412, "mean_bond_length_angstrom": 2.096, "formation_energy_ev_per_atom": -3.714, "bulk_modulus_gpa": 141.97, "shear_modulus_gpa": 58.641, "failures": [], "structure_from_the_learned_potential": {"cubic_cell_side_angstrom": 10.935, "positions_angstrom": {"Hf": [[9.632, 4.341, 3.437], [2.649, 6.801, 8.636], [8.477, 6.852, 1.009], [7.29, 8.399, 4.385], [6.838, 0.423, 3.245], [0.095, 7.695, 3.596], [1.419, 2.0, 7.348], [8.403, 2.808, 0.998], [5.544, 5.755, 9.814], [2.681, 9.414, 2.74], [10.08, 4.866, 9.119], [7.429, 5.64, 6.602], [2.408, 3.486, 10.544], [7.206, 8.466, 9.237], [5.046, 3.481, 1.656], [4.055, 6.939, 5.294], [6.238, 3.051, 4.874], [9.682, 10.082, 1.173], [9.646, 10.839, 4.519], [9.84, 7.813, 6.606], [2.136, 9.7, 6.004], [1.64, 10.462, 10.347], [4.147, 3.895, 7.46], [5.874, 0.289, 6.606], [2.449, 5.518, 2.93], [9.137, 2.592, 6.283], [7.348, 2.599, 8.829], [4.209, 9.389, 8.636]], "O": [[6.09, 0.085, 1.388], [6.917, 6.579, 8.355], [5.712, 4.631, 6.034], [10.52, 3.749, 5.191], [1.504, 1.663, 0.275], [6.783, 2.585, 2.574], [5.956, 1.048, 8.612], [3.512, 5.114, 9.605], [8.857, 1.308, 8.286], [10.311, 0.858, 6.251], [8.85, 8.973, 8.094], [1.871, 3.057, 3.398], [3.092, 4.399, 1.355], [10.873, 3.311, 7.6], [6.643, 7.192, 10.886], [4.121, 2.244, 0.421], [4.183, 6.319, 3.39], [8.456, 1.548, 4.391], [0.692, 4.33, 10.318], [10.622, 0.36, 2.892], [5.848, 9.51, 3.364], [8.391, 10.094, 2.912], [9.36, 6.323, 10.255], [1.21, 10.052, 1.342], [8.203, 9.016, 0.194], [0.312, 9.31, 6.988], [0.162, 5.64, 3.184], [5.983, 7.345, 5.549], [3.553, 0.008, 9.813], [8.401, 6.832, 5.345], [6.115, 9.428, 7.76], [5.747, 9.624, 10.211], [3.941, 10.536, 6.926], [1.999, 0.828, 5.762], [5.41, 1.043, 4.532], [7.333, 10.302, 5.372], [3.664, 5.801, 7.094], [0.331, 6.94, 5.515], [3.028, 8.173, 7.118], [9.523, 6.053, 7.441], [8.315, 3.993, 7.628], [2.764, 0.586, 3.11], [1.007, 5.803, 8.079], [1.0, 9.453, 4.252], [6.709, 2.329, 10.791], [2.227, 8.686, 9.522], [9.471, 8.82, 4.783], [3.38, 8.776, 4.628], [7.097, 2.055, 6.541], [2.335, 3.451, 6.183], [9.919, 8.019, 1.948], [1.841, 7.482, 2.599], [8.907, 0.942, 0.841], [2.815, 2.73, 8.642], [10.505, 10.173, 10.183], [5.822, 4.886, 0.631], [8.027, 4.121, 4.919], [4.555, 3.448, 3.674], [5.782, 4.017, 8.698], [2.361, 5.626, 4.918], [7.2, 7.539, 2.532], [4.006, 8.908, 1.39], [1.064, 0.448, 8.549], [8.502, 4.957, 1.852], [10.185, 2.922, 2.207], [4.586, 2.323, 6.276], [8.84, 3.509, 10.107], [4.549, 7.453, 9.26]], "Zr": [[1.079, 1.609, 2.225], [5.337, 0.776, 10.565], [3.235, 2.051, 4.574], [5.969, 8.881, 1.375], [0.88, 5.019, 6.168], [10.071, 10.654, 8.241]]}}, "structure_relaxed_by_dft": {"cubic_cell_side_angstrom": 10.866, "positions_angstrom": {"Hf": [[9.555, 4.322, 3.442], [2.628, 6.764, 8.639], [8.422, 6.809, 0.973], [7.291, 8.35, 4.318], [6.823, 0.44, 3.195], [0.115, 7.654, 3.578], [1.359, 1.972, 7.273], [8.336, 2.829, 1.001], [5.511, 5.707, 9.73], [2.699, 9.349, 2.728], [10.005, 4.827, 9.037], [7.357, 5.618, 6.471], [2.372, 3.461, 10.477], [7.154, 8.385, 9.157], [5.01, 3.46, 1.621], [4.062, 6.86, 5.29], [6.181, 3.033, 4.821], [9.618, 10.008, 1.191], [9.577, 10.781, 4.553], [9.791, 7.755, 6.554], [2.128, 9.617, 5.958], [1.622, 10.401, 10.305], [4.076, 3.856, 7.404], [5.847, 0.289, 6.549], [2.462, 5.456, 2.943], [9.059, 2.595, 6.27], [7.27, 2.587, 8.777], [4.183, 9.34, 8.563]], "O": [[6.034, 0.089, 1.38], [6.892, 6.508, 8.273], [5.623, 4.623, 5.961], [10.45, 3.706, 5.167], [1.453, 1.645, 0.264], [6.745, 2.594, 2.578], [5.892, 1.026, 8.546], [3.482, 5.083, 9.585], [8.774, 1.294, 8.225], [10.284, 0.899, 6.239], [8.803, 8.879, 8.038], [1.841, 3.057, 3.37], [3.1, 4.393, 1.331], [10.758, 3.298, 7.576], [6.586, 7.147, 10.808], [4.055, 2.222, 0.414], [4.207, 6.257, 3.381], [8.411, 1.574, 4.371], [0.65, 4.318, 10.29], [10.525, 0.351, 2.908], [5.81, 9.447, 3.349], [8.332, 9.981, 2.922], [9.248, 6.334, 10.096], [1.183, 9.995, 1.37], [8.127, 8.959, 0.207], [0.292, 9.286, 6.934], [0.179, 5.599, 3.248], [6.02, 7.267, 5.534], [3.509, 0.01, 9.742], [8.429, 6.746, 5.206], [6.091, 9.36, 7.674], [5.719, 9.576, 10.119], [3.917, 10.475, 6.858], [1.978, 0.805, 5.71], [5.393, 1.021, 4.493], [7.363, 10.254, 5.342], [3.659, 5.781, 7.102], [0.449, 6.99, 5.518], [3.007, 8.123, 7.093], [9.555, 5.923, 7.258], [8.216, 3.991, 7.593], [2.764, 0.578, 3.077], [1.014, 5.741, 8.063], [1.018, 9.411, 4.204], [6.636, 2.316, 10.749], [2.191, 8.626, 9.481], [9.444, 8.758, 4.754], [3.39, 8.693, 4.601], [7.027, 2.062, 6.497], [2.295, 3.432, 6.148], [9.873, 7.949, 1.915], [1.856, 7.421, 2.585], [8.802, 0.935, 0.919], [2.757, 2.709, 8.586], [10.421, 10.106, 10.142], [5.865, 4.83, 0.604], [7.954, 4.117, 4.897], [4.501, 3.428, 3.63], [5.705, 3.961, 8.636], [2.381, 5.595, 4.926], [7.156, 7.467, 2.498], [3.963, 8.857, 1.314], [1.054, 0.445, 8.513], [8.474, 4.927, 1.823], [10.116, 2.903, 2.21], [4.544, 2.297, 6.218], [8.772, 3.476, 10.032], [4.545, 7.417, 9.194]], "Zr": [[1.036, 1.592, 2.215], [5.278, 0.765, 10.492], [3.205, 2.027, 4.529], [5.93, 8.818, 1.346], [0.831, 5.018, 6.145], [9.999, 10.578, 8.206]]}}, "run_times": ["melt and quench on the learned potential PET-MAD-S 1.6 (with VASP's single points, to correct its pressure), 6 runs (99 to 102 atoms): 6,706 to 9,769 s each on 4 vCPUs (AMD EPYC, Intel Xeon).", "r²SCAN+rVV10 relaxation in VASP, 6 runs (99 to 102 atoms): 361 to 1,533 s each on 16 vCPUs (AMD EPYC, Intel Xeon).", "r²SCAN response to a field in VASP, 4 runs (99 to 102 atoms): 930 to 2,171 s each on 16 vCPUs (AMD EPYC, Intel Xeon).", "r²SCAN+rVV10 force constants in VASP, 4 runs (99 to 102 atoms): 468 to 3,378 s each on 16 vCPUs (AMD EPYC).", "r²SCAN+rVV10 elastic constants in VASP, 6 runs (99 to 102 atoms): 842 to 2,136 s each on 16 vCPUs (AMD EPYC, Intel Xeon).", "HSE06 levels in VASP, 4 runs (99 to 102 atoms): 185 to 422 s each on 16 vCPUs (AMD EPYC, Intel Xeon).", "r²SCAN optical spectrum in VASP, 4 runs (99 to 102 atoms): 508 to 1,125 s each on 16 vCPUs (AMD EPYC, Intel Xeon)."]}